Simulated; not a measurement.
{"title": "Diffusion of Sb through hexagonal MoC, by Mo vacancies", "series": ["Guests in hexagonal MoC, on the Mo site", "Sb in conducting carbides, on a metal's site"], "method": "Plane-wave PAW DFT in our DFT code, in a neutral periodic cell of the ideal crystal, of fixed size, at 0 K, with no zero-point energy or spin–orbit coupling. The learned potential PET-OMat-S 1.0 proposed starting structures, and gives none of the values. r²SCAN relaxed them with quicker settings: a 2×2×2 k-mesh, a smearing of 0.2 eV, coarser grids, larger cores for a host's late metals, and plane waves that fade out around 390 eV. r²SCAN's energies are single points at those structures, on a 6×6×6 mesh (interpolated from a coarser one) with that cutoff at 450 eV and a search for lower electronic and magnetic states, and are extrapolated from a smearing of 0.1 eV to none. PBEsol, RPBE and optB86b-vdW gave single points on the coarse mesh, with spin only where r²SCAN has moments and with those structures stretched to each one's own lattice, and take r²SCAN's correction for the mesh.", "search": "The potential found 32 forms and tried 133 paths between them. r²SCAN then made 20 relaxations, screened the saddles that could matter by single points, and made 16 climbing-image elastic bands, from bent starts. No saddle's vibrations were calculated. The search allows one vacancy, within 5.1 Å of the guest, and at most one host atom on a wrong site, so it leaves out clusters of vacancies. This is diffusion through the perfect lattice, while in a real film grain boundaries are often much faster.", "definitions": "The migration barrier is the highest saddle of the lowest path found on which the guest can travel without end, over the defect's lowest form. The pair has to travel as a whole, so the vacancy must also get round the guest, or leave it and come back. A binding energy is positive where the two attract. The activation energies are the highest saddle over the lone guest on its site, with and without the cost of making the vacancy, and hold at low temperature while few guests are paired. But where a vacancy costs less than the binding energy, most guests on these sites are paired in equilibrium, so the one with equilibrium vacancies counts from the pair, and equals the migration barrier. Clusters aren't allowed for. A guest that prefers another sort of site has to pay that difference too. A removed host atom goes to a reservoir at either of two limits. Each is where the host meets that pure element (body-centred cubic Mo; diamond) or, if that comes first, where the other element's vacancies cost nothing. Each method has its own limits, which are named as in r²SCAN. These are outer bounds, which ignore antisites, the host's other compounds and any that the guest would form. A relaxation volume is by how much the defect would swell the crystal at a fixed shape (which the bulk modulus also assumes), and directions are on the conventional cell's three axes.", "known_errors": "Against measurements, the main method's activation energies with equilibrium vacancies, taken at a pure element's chemical potential or midway between the two and not at these records' narrower limits, were 51% off on average (2.25 eV, and at worst 101% too high, for Mo in MoSi₂) for 10 cases in TiC, ZrC, NbC, NiAl, MoSi₂, TiSi₂, CoSi₂ and TiN, and 9 were too high. That misses our mark for the values. The other functionals erred alike. The cell's size and the search's limits explain a part. The rest, which wasn't tested, is probably that real samples are off stoichiometry, and diffuse by clusters of defects or along boundaries. So diffusion in a real film may be many decades faster. The barrier wasn't checked apart from the other terms. In tests, a final mesh 1.6 times as dense moved 9 barriers by 0.01 eV on average (0.4% of their size, and 0.03 eV at most), and 21 vacancies' formation energies by 0.03 eV on average (1.4% of their size, and 0.13 eV at most). Cells of twice the size moved 14 barriers by 0.09 eV on average (3.0% of their size, and 0.39 eV at most), and 12 vacancies' formation energies by 0.07 eV on average (2.3% of their size, and 0.29 eV at most). VASP in our DFT code's place moved 7 barriers by 0.01 eV on average (0.3% of their size, and 0.02 eV at most), and 4 vacancies' formation energies by 0.01 eV on average (0.3% of their size, and 0.02 eV at most). The search can miss a lower path or form. Of 53 routes that a test searched again, twice as hard and with other potentials, 4 ended with a saddle or a resting form over 0.1 eV lower, and 2 with one that much higher, by up to 23% of the barrier. Binding energies are less sure in proportion. The denser mesh moved 7 of them by 0.03 eV on average (9% of their size, and 0.06 eV at most), and the larger cells moved 10 by 0.04 eV (10%, and 0.14 eV at most).", "doubts": ["Some of these results are doubtful; see the notes after them."], "host": {"name": "hexagonal MoC", "structure": "WC type", "space_group": "P-6m2 (187)", "r²SCAN lattice constants, Å": [2.912, 2.912, 2.817], "r²SCAN bulk modulus, GPa": 365, "supercell": "128 sites, at least 11.27 Å from their images", "formation energy, eV per atom": {"r²SCAN": -0.21, "PBEsol": -0.23, "RPBE": -0.18, "optB86b-vdW": -0.23}, "r²SCAN mean Bader charges, e": {"Mo": 1.34, "C": -1.34}, "r²SCAN chemical potentials, in eV from the pure elements'": {"Mo-rich": {"Mo": 0.0, "C": -0.43}, "C-rich": {"Mo": -0.43, "C": 0.0}}}, "values": {"migration barrier, eV": {"r²SCAN": 3.76, "PBEsol": 4.2, "RPBE": 3.74, "optB86b-vdW": 3.92}, "vacancy's formation energy, eV": {"against pure Mo": {"r²SCAN": 5.99, "PBEsol": 6.28, "RPBE": 5.59, "optB86b-vdW": 6.09}, "Mo-rich": {"r²SCAN": 5.99, "PBEsol": 6.28, "RPBE": 5.59, "optB86b-vdW": 6.09}, "C-rich": {"r²SCAN": 5.56, "PBEsol": 5.83, "RPBE": 5.22, "optB86b-vdW": 5.64}}, "activation energy with equilibrium vacancies, eV": {"Mo-rich": {"r²SCAN": 8.65, "PBEsol": 9.12, "RPBE": 8.2, "optB86b-vdW": 8.82}, "C-rich": {"r²SCAN": 8.23, "PBEsol": 8.67, "RPBE": 7.83, "optB86b-vdW": 8.37}}, "binding energy of the lowest pair, eV": {"r²SCAN": 1.1, "PBEsol": 1.37, "RPBE": 1.13, "optB86b-vdW": 1.18}, "activation energy at a fixed concentration of vacancies, eV": {"r²SCAN": 2.66, "PBEsol": 2.84, "RPBE": 2.61, "optB86b-vdW": 2.74}, "r²SCAN binding energy of a pair 5.04 Å apart, partly with the quicker settings, eV": -0.09, "the path's highest hop that moves the guest": {"note": "Only converged hops that the travel needs count here, and not any that merely lead to its start, so the printed path can have a higher one.", "in which": "the guest moves 2.9 Å", "its top over the lowest pair, eV": {"r²SCAN": 1.42, "PBEsol": 1.8, "RPBE": 1.45, "optB86b-vdW": 1.53}}, "directions": "That barrier is for travel within the (0 0 1) plane or any equivalent. A vacancy that goes further than 5.1 Å from the guest wasn't tried, and might open more directions at that barrier.", "migration barrier in all three dimensions (an upper bound), eV": {"r²SCAN": 3.85, "PBEsol": 4.24, "RPBE": 3.75, "optB86b-vdW": 3.94}, "agreement": "r²SCAN, PBEsol, RPBE and optB86b-vdW put the migration barrier from 3.74 to 4.20 eV, a spread of 12% of r²SCAN's value."}, "rates": {"about": "Each is log₁₀ of a rate in s⁻¹, as ν exp(−E/kT) with that functional's energy. ν is 4.4 THz, the frequency in a sine-shaped well of the limiting hop's r²SCAN height, length and mass. That leaves out the entropy and the number of equivalent hops, which can add two or more decades, and an error of 0.1 eV is 0.75 decades at 400 °C.", "one pair's passages over the highest saddle": {"100 °C": {"r²SCAN": -38.1, "PBEsol": -44.1, "RPBE": -37.9, "optB86b-vdW": -40.3}, "400 °C": {"r²SCAN": -15.5, "PBEsol": -18.8, "RPBE": -15.4, "optB86b-vdW": -16.7}, "800 °C": {"r²SCAN": -5.0, "PBEsol": -7.1, "RPBE": -4.9, "optB86b-vdW": -5.8}}}, "the lowest form, in r²SCAN": {"form": "The guest is on a site of Mo, 0.04 Å from its centre. Empty or shared sites: C (2.2 Å from the guest), C (2.2 Å from the guest), Mo (2.9 Å from the guest). An atom of C (3.2 Å from the guest) lies off the sites, 1.5 Å from an atom of C. An atom of C (3.6 Å from the guest) lies off the sites, 1.52 Å from an atom of C.", "guest's nearest atoms' distances, Å": {"C": [2.29, 2.3, 2.32, 2.36], "Mo": [2.81, 2.83, 2.85, 2.91, 2.91, 2.95, 2.96]}, "guest's Bader charge, e": 0.77, "guest's Bader volume, Å³": 17.4, "guest's moment, μB": 0.0, "relaxation volume, Å³": 0.8, "atoms around the guest (x y z from it, Å)": "C -0.02 1.74 -1.49; C -1.53 -0.92 -1.46; C -0.03 1.75 1.53; C -1.56 -0.91 1.52; Mo 2.80 -0.19 0.06; Mo -0.01 -0.02 -2.83; Mo -0.04 -0.01 2.85; Mo 1.46 2.51 0.02; Mo -1.48 2.51 0.01; Mo -2.95 -0.03 0.02; Mo -1.47 -2.57 0.05; C 2.13 -2.38 0.51"}, "the highest saddle, in r²SCAN": {"on a hop in which": "an atom of Mo moves 2.84 Å", "that atom's nearest atoms' distances, Å": {"C": [1.96, 1.96, 2.4, 2.41, 2.48, 2.49], "Mo": [2.45]}, "guest's nearest atoms' distances, Å": {"C": [2.27, 2.27, 2.31, 2.31, 2.36, 2.36], "Mo": [2.83, 2.84, 2.84, 2.91, 2.93]}, "guest's Bader charge, e": 1.4, "guest's Bader volume, Å³": 13.4, "guest's moment, μB": 0.0, "relaxation volume, Å³": 5.6, "atoms around the guest (x y z from it, Å)": "C 1.46 -0.78 -1.55; C 1.46 -0.78 1.55; C -0.06 1.76 -1.50; C -0.06 1.76 1.50; C -1.63 -0.88 1.47; C -1.63 -0.88 -1.47; Mo 2.83 0.00 0.00; Mo -0.08 0.01 -2.84; Mo -0.08 0.01 2.84; Mo 1.41 2.55 0.00; Mo -1.51 2.51 0.00; Mo -1.60 -2.52 0.00; Mo -3.03 0.02 0.00"}, "path": {"about": "Energies here are r²SCAN's with the quicker settings, over form A, which is the lowest with the final ones. These hops can be repeated without end, and each round advances the guest by 2.52 Å along [1 -1 0] on average.", "forms": {"A": {"energy, eV": 0.0, "form": "The guest is on a site of Mo, 0.04 Å from its centre. Empty or shared sites: C (2.2 Å from the guest), C (2.2 Å from the guest), Mo (2.9 Å from the guest). An atom of C (3.2 Å from the guest) lies off the sites, 1.5 Å from an atom of C. An atom of C (3.6 Å from the guest) lies off the sites, 1.52 Å from an atom of C."}, "B": {"energy, eV": 0.81, "form": "The guest is on a site of Mo, 0.08 Å from its centre. Empty or shared sites: C (2.2 Å from the guest), Mo (2.9 Å from the guest). An atom of C (4.0 Å from the guest) lies off the sites, 1.42 Å from an atom of C."}, "C": {"energy, eV": 1.47, "form": "The guest lies off the sites, 1.33 Å from the nearest. Empty or shared sites: C (1.3 Å from the guest), Mo (1.5 Å from the guest), Mo (1.5 Å from the guest). An atom of C (2.2 Å from the guest) lies off the sites, 1.49 Å from an atom of C."}, "D": {"energy, eV": 1.61, "form": "The guest lies off the sites, 1.33 Å from the nearest. Empty or shared sites: Mo (1.3 Å from the guest), C (1.4 Å from the guest), Mo (1.6 Å from the guest). An atom of C (2.2 Å from the guest) lies off the sites, 1.49 Å from an atom of C."}, "E": {"energy, eV": 0.9, "form": "The guest is on a site of Mo, 0.1 Å from its centre. Empty or shared sites: C (2.2 Å from the guest), Mo (2.9 Å from the guest). An atom of C (3.4 Å from the guest) lies off the sites, 1.44 Å from an atom of C."}, "F": {"energy, eV": 0.66, "form": "The guest is on a site of Mo, 0.08 Å from its centre. Empty site: Mo (2.9 Å from the guest)."}, "G": {"energy, eV": 1.18, "form": "The guest is on a site of Mo, 0.01 Å from its centre. Empty site: Mo (5.1 Å from the guest)."}}, "hops": [{"from": "A", "to": "B", "in which": "an atom of C moves 1.93 Å", "top, eV": 1.73}, {"from": "B", "to": "C", "in which": "the guest moves 1.46 Å", "top, eV": 1.69}, {"from": "C", "to": "D", "in which": "an atom of C moves 1.2 Å", "top, eV": 2.06}, {"from": "D", "to": "E", "in which": "the guest moves 1.6 Å and an atom of C moves 1.59 Å", "top, eV": 2.37}, {"from": "E", "to": "F", "in which": "an atom of C moves 1.57 Å", "top, eV": 1.67}, {"from": "F", "to": "G", "in which": "an atom of Mo moves 2.84 Å", "top, eV": 3.82}, {"from": "G", "to": "F", "in which": "an atom of Mo moves 2.84 Å", "top, eV": 3.82}, {"from": "F", "to": "F", "in which": "an atom of Mo moves 2.87 Å", "top, eV": 3.59}, {"from": "F", "to": "F", "in which": "the guest moves 2.9 Å", "top, eV": 1.47}, {"from": "F", "to": "E", "in which": "an atom of C moves 1.57 Å", "top, eV": 1.67}, {"from": "E", "to": "D", "in which": "the guest moves 1.6 Å and an atom of C moves 1.59 Å", "top, eV": 2.37}, {"from": "D", "to": "C", "in which": "an atom of C moves 1.2 Å", "top, eV": 2.06}, {"from": "C", "to": "B", "in which": "the guest moves 1.46 Å", "top, eV": 1.69}, {"from": "B", "to": "A", "in which": "an atom of C moves 1.93 Å", "top, eV": 1.73}]}, "notes_on_the_results": {"doubts": ["The host's atoms are arranged otherwise in the lowest pair than round the lone vacancy. The other methods take r²SCAN's choice for each, which may itself make their binding energies differ."]}, "run_times": ["r²SCAN relaxation of the perfect supercell, in our DFT code (128 atoms): 54 s on 16 vCPUs (AMD EPYC).", "r²SCAN single points at the full cutoff, on the fine mesh with a search for lower electronic states, and on the coarse mesh, in our DFT code, 2 runs (127 to 128 atoms): 450 to 935 s each on 16 vCPUs (AMD EPYC, Intel Xeon).", "single points in PBEsol, RPBE, optB86b-vdW, in our DFT code, 2 runs (127 to 128 atoms): 96 to 112 s each on 8 vCPUs (AMD EPYC).", "relaxations of a reference crystal or molecule in each functional, in our DFT code, 8 runs (1 to 8 atoms): 5 to 57 s each on 8 vCPUs (AMD EPYC).", "a search for forms and paths with the learned potential PET-OMat-S 1.0, which only proposes structures (127 atoms): 1,652 s on 8 vCPUs (AMD EPYC).", "a stretch of the search for the lowest path, which is many r²SCAN relaxations and elastic bands, in our DFT code (127 atoms): 300 s on one H100.", "r²SCAN single points at the full cutoff, on the fine mesh with a search for lower electronic states, and on the coarse mesh, in our DFT code, 6 runs (127 to 128 atoms): 28 to 47 s each on one H100.", "single points in PBEsol, RPBE, optB86b-vdW, in our DFT code, 2 runs (127 to 128 atoms): 11 to 26 s each on one H100.", "a search for single sites' forms with the learned potential PET-OMat-S 1.0, which only proposes structures, 2 runs (127 to 128 atoms): 72 to 419 s each on 4 vCPUs (AMD EPYC).", "r²SCAN relaxations of one site, in our DFT code, 2 runs (127 to 128 atoms): 95 to 503 s each on 8 vCPUs (AMD EPYC, AMD EPYC 9755)."]}